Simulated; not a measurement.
{"formula": "Bi2P4O13", "space_group": "C2/c", "property": "point defect", "of": {"defect": "La on Bi's site"}, "method": {"name": "HSE06 supercell at one k-point, with the atoms held where r²SCAN left them after a search in PBEsol, and corrected for its size", "program": "VASP 6.6.1, with our DFT code for the band gap and the permittivities, and pydefect 0.10.1 for the correction", "known_error": "This sort of defect wasn't checked systematically, but donors' levels deeper than 0.1 eV were 0.3 eV from measured ones on average, and anion vacancies' 0.5 eV; it binds localised holes less deeply than our study in r²SCAN, by up to 2 eV in the widest gaps."}, "notes": ["Charges from +2 to −2 were calculated, in a supercell of 114 atoms whose images lie 12.0 Å apart. There, at one mean-value k-point, away from Γ, VASP relaxed 16 defect structures with PBEsol, and then, with r²SCAN, the best at each charge that the defect held. A relaxation stops, often at its first step in the second functional, once it is predicted to gain under 4 meV more in the first or 8 meV in the second, and that gain is counted. One that runs out of steps may have up to 50 meV left. The size correction (after Kumagai and Oba) uses a static permittivity of 10.0 to 17.5 by axis.", "An electron that might trap itself beside it wasn't sought.", "The remaining notes are on the crystal's structure and ground state.", "With spin–orbit coupling a gap in r²SCAN is usually too narrow, so it needn't be nearer the real one than the gap without."], "caution": "Some of these results are doubtful; see the notes after them.", "values": {"stable_charges": null, "transition_levels": null}, "structure": {"cell": {"a": 12.035, "b": 6.906, "c": 13.291, "beta": 106.4}, "sites": [["Bi", "8f", 0.1963, -0.0003, 0.0597], ["P", "8f", 0.0105, 0.3569, 0.3632], ["P", "8f", 0.2303, 0.4942, 0.1592], ["O", "4e", 0, 0.267, 0.25], ["O", "8f", 0.0018, 0.1941, 0.4343], ["O", "8f", 0.0966, 0.4994, 0.1569], ["O", "8f", 0.112, 0.4926, 0.3935], ["O", "8f", 0.1999, 0.0061, 0.7272], ["O", "8f", 0.2476, 0.1802, 0.9025], ["O", "8f", 0.249, 0.3276, 0.5988]], "relaxed_in": "r²SCAN", "starting_structure": "a measured one from the Crystallography Open Database"}, "ground_state": {"method": "r²SCAN", "program": "our DFT code", "energy_above_hull_meV_per_atom": 0, "magnetic_order": "none"}, "notes_on_the_results": {"notes": ["VASP then ran HSE06 on four of the defect's structures and on the perfect cell, with the atoms held. Those are the states that were stable in r²SCAN or might become so, with any other spin that lay lowest in PBEsol but that neither of the two could hold, and the hybrid hasn't tested any other charge. The valence-band top is the perfect cell's highest level, moved by r²SCAN's step from its k-point to the true top, and the gap of 6.3 eV is HSE06's by our DFT code. These values leave out spin–orbit coupling, which narrows the ground state's gap by 1.00 eV.", "Its levels in HSE06 aren't settled, since the study in r²SCAN, with self-interaction taken out, traps a hole on it, and the hybrid binds it less than that study does, and by under 0.6 eV if at all, on a structure from that study.", "Counting from the valence-band top, the study from r²SCAN's energies, in the same gap, has (+1/0) at 1.08 eV; (0/−1) at 5.65 eV; (−1/−2) at 5.71 eV. That study's energy at a charge of +1 isn't plain r²SCAN's, whose self-interaction tends to spread a carrier. The trapped hole's energy is taken from its orbital, as calculated in the same structure without that carrier. Not all of that study's levels are settled.", "These further numbers aren't settled. By HSE06's own states, at +1, 0, −1 and −2, (+1/0) lies 0.31 eV above the valence-band top, (0/−1) lies 0.64 eV below the conduction-band bottom and (−1/−2) lies 0.49 eV below the conduction-band bottom.", "The remaining notes are on the crystal's structure and ground state.", "Without spin–orbit coupling, a wide gap in r²SCAN of an oxide of Bi is typically within about 10% of the measured edge of absorption."]}, "run_times": {"this_property": ["Our DFT code, r²SCAN single point (38 atoms, 24 k-points): 23 s on 4 vCPUs (AMD EPYC).", "Our DFT code, r²SCAN single point (38 atoms, 72 k-points): 15 s on 16 vCPUs (AMD EPYC).", "Our DFT code, HSE06 single point with band energies (38 atoms, 15 k-points, bands at 5 k-points): 4.8 min on 16 vCPUs (AMD EPYC).", "Our DFT code, r²SCAN single point with band energies (38 atoms, 50 k-points, bands at 4 k-points): 34 s on 4 vCPUs (Intel Xeon 6975P-C).", "Our DFT code, r²SCAN DFPT Γ-point phonons, permittivity and Born charges with their ground state (38 atoms, 24 k-points, further k-points of its own for the field's response): 2.4 min on 16 vCPUs (AMD EPYC).", "pydefect, finite-size charge corrections, 25 runs: 2 to 6 s each on 4 vCPUs, summing to 70 s.", "Its runs, timed or not, include those on the perfect crystal, and the semilocal search for the defect's structures."]}}